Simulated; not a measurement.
{"formula": "Ca2Zn3Ge", "space_group": "Pmc2_1", "property": "optical response and colour of a metal", "method": {"name": "r²SCAN", "program": "dft", "known_error": "In our tests on 21 metals, its reflectance near 633 nm missed the measured one by 4 percentage points in the median, but by 19 to 28 in copper, TiN and AuAl₂, and in an earlier test by 38 in VN."}, "notes": ["The spectrum is that of independent particles, without local fields or spin–orbit coupling. The free electrons' damping isn't calculated, but taken as 0.1 eV. The transitions between bands are smeared by 0.1 eV, and their lifetimes, which would smooth peaks and dips, are left out.", "A reflectance is a flat surface's at normal incidence, and the colour is that of its mirror reflection in daylight. They and ε are means over polarisations. The film is free-standing and has that mean ε, and the sunlight is AM1.5G. The sphere is far smaller than the wavelength, and a value for a range is a mean over photon energy.", "The lowest plasmon is taken as the first energy at which ε₁ rises through zero with an ε₂ under 2, or under 5 if that zero is sharp. The strongest peak of energy loss can lie far higher. Over 8 eV ε₁ often grazes zero, so the plasmon can be many eV wide, and another zero could have counted. Its energy hasn't been tested against measurement."], "structure": {"cell": {"a": 4.383, "b": 7.754, "c": 7.221}, "sites": [["Ca", "2a", 0, 0.0451, 0], ["Ca", "2b", 0.5, 0.4561, 0.0031], ["Zn", "2a", 0, 0.336, 0.3073], ["Zn", "2a", 0, 0.343, 0.7063], ["Zn", "2b", 0.5, 0.1728, 0.683], ["Ge", "2b", 0.5, 0.1573, 0.3023]], "relaxed_in": "r²SCAN", "starting_structure": "a calculated one, made by putting other elements into a structure from the Materials Project or the Crystallography Open Database and relaxing it with the learned potential PET-OMat"}, "values": {"unscreened_plasma_energy_of_free_electrons_eV": 3.45, "least_unscreened_plasma_energy_over_polarisations_eV": 2.56, "polarisation_of_plasmon_and_onset": "along a", "lowest_plasmon_eV": 12.81, "interband_onset_eV": null, "reflectance_percent": {"450 nm": 57, "550 nm": 57, "633 nm": 55, "650 nm": 56}, "permittivity_at_633_nm": {"ε1": 1.7, "ε2": 25}, "interband_ε2": {"0.5 eV": 28, "0.75 eV": 23, "1 eV": 17, "1.25 eV": 20, "1.5 eV": 21, "2 eV": 24, "3 eV": 12, "5 eV": 5.2}, "colour_CIELAB": {"L*": 80, "a*": -2, "b*": 0, "C*": 2}, "sunlight_absorbed_by_an_opaque_piece_percent": 45, "daylight_through_a_10_nm_film_percent": 19, "width_of_hyperbolic_range_eV": 0.0, "absorption_of_a_small_sphere_in_water_um2_per_um3": {"400 to 700 nm": 15, "700 to 1350 nm": 5.2}, "mean_interband_ε2_from_800_to_2500_nm": 21}, "ground_state": {"method": "r²SCAN", "program": "dft", "energy_above_hull_meV_per_atom": 15, "magnetic_order": "none"}, "notes_on_the_results": {"notes": ["The free electrons' plasma energy is 3.45 eV (4.3 along a, 2.6 along b and 3.2 along c). The plasmon is given for light polarised along a, where the crystal conducts best. That polarisation's ε₁ first rises through zero at 1.01 eV, but with an ε₂ of 21 that is too damped to count as a plasmon. The lowest zero that is sharp, or has little loss, is the plasmon at 12.81 eV.", "Up to 8 eV, the mean ε₂ of the transitions between bands has a local peak of 26 at 1.8 eV. For light polarised along a, the ε₂ of the transitions between bands is already over 1 at 0.3 eV, the lowest energy that is looked at, so no onset is given. A clear window, in which it stays under 1 just above the plasmon, is looked for only where the plasmon lies under 5 eV.", "At 633 nm, by axis, ε is 1.8 + 22i along a, −0.45 + 32i along b and 3.8 + 21i along c. Depending on the polarisation, it reflects 53% along a, 61% along b and 52% along c, a contrast of 10 points by the unrounded values.", "The absorption of a small sphere of it in water has no strong, clear peak between 0.5 and 5 eV, but rises to 105 μm² per μm³ by 5 eV. The sphere's plasmon needs ε₁ near −3.5 and a small ε₂.", "From 1.96 eV to 2.26 eV, ε₁ is negative for one polarisation and positive for another, and that is the widest of several such stretches. But to count as hyperbolic it has to be larger in size than ε₂ in both, and no such range is 0.05 eV wide. Within that stretch it comes nearest at 2.20 eV, where ε is −1.3 + 20i along a, −3.0 + 24i along b and 3.8 + 26i along c."]}, "run_times": {"this_property": ["r²SCAN single point with independent-particle optics (12 atoms, 224 k-points, 112-point k-mesh for the optics, 163 bands, k·p interpolation between the k-points): 4.1 min on 4 vCPUs (Intel Xeon)."]}}